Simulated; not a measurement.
{"formula": "KCrP2S7", "space_group": "C2", "property": "magnetic ordering temperature, exchange couplings and magnons", "method": {"name": "r²SCAN fit to collinear orders' energies, with a classical Monte Carlo", "program": "The DFT code and UppASD 6.0.2", "known_error": "On insulators in our tests, it came within a quarter of the measured ordering temperature for 8 of 17, and was mostly too high."}, "notes": ["The couplings are from the energies of collinear orders, with the relaxed crystal held. 10 runs were made, in cells of up to 22 atoms. The k-meshes have 18 to 24 points.", "The magnons are from linear spin-wave theory without anisotropy.", "The Curie–Weiss temperature is much rougher than an ordering temperature, and can have the wrong sign where couplings compete.", "A coupling's neighbours are the number of such pairs that an atom of its first site has, on average.", "With the same couplings, quantum spins S would have mean-field and Curie–Weiss temperatures (S + 1)/S times as large as these classical ones.", "For Cr, Mn, Fe and Ni, r²SCAN's couplings are about 1.2 to 2.2 times too strong (judging by Alaei et al., arXiv:2504.15764). Classical spins order too low, which partly hides that in the temperature.", "The remaining notes are on the crystal's structure and ground state.", "r²SCAN can choose the wrong magnetic order, or give one to a crystal that really has none."], "caution": "The crystal's structure or ground state is in some doubt; see the notes after the results.", "structure": {"cell": {"a": 8.581, "b": 9.698, "c": 6.406, "beta": 97.12}, "sites": [["K", "2a", 0, 0, 0], ["Cr", "2b", 0, 0.3949, 0.5], ["P", "4c", 0.2028, 0.7406, 0.5777], ["S", "2b", 0, 0.8685, 0.5], ["S", "4c", 0.1476, 0.5666, 0.7236], ["S", "4c", 0.1629, 0.3664, 0.2215], ["S", "4c", 0.1794, 0.2249, 0.6754]], "relaxed_in": "r²SCAN", "starting_structure": "a measured one from the Crystallography Open Database"}, "values": {"neel_temperature_K": 12, "mean_field_temperature_K": 21, "curie_weiss_temperature_K": -25, "model_keeps_the_order": true, "magnon_bandwidth_meV": 4.5, "fastest_magnon_speed_km_per_s": 2.9, "slowest_magnon_speed_km_per_s": 1.0, "mean_spins_with_what_they_induce_μB": {"Cr": 3.0}, "chief_couplings": [{"pair": "Cr–Cr", "distance_Å": 6.41, "neighbours": 2, "spins": "parallel", "J_meV": 0.2}, {"pair": "Cr–Cr", "distance_Å": 6.47, "neighbours": 4, "spins": "opposed", "J_meV": -1.49}, {"pair": "Cr–Cr", "distance_Å": 8.58, "neighbours": 2, "spins": "parallel", "J_meV": -0.44}]}, "ground_state": {"method": "r²SCAN", "program": "dft", "energy_above_hull_meV_per_atom": 0, "magnetic_order": "antiferromagnetic"}, "notes_on_the_results": {"notes": ["They are fitted to E = −Σ J e·e over pairs of unit vectors, so a positive J favours parallel spins. There are 4 couplings, out to 8.7 Å, which take in those of longer bonds. Of the couplings, 1 is too small to tell from none, and taken as none. The fit misses the energies by 0.04 meV per spin, where those energies span 6.4 meV per spin.", "All of one atom's couplings add up to: Cr +5.50 meV. In such a sum each counts as positive where it favours this order. In the model, parallel spins lie 6.0 meV per spin above this order, with the structure held.", "In the model this order is stable against every small turn, so no spiral, canting or other order lies lower.", "The remaining notes are on the crystal's structure and ground state.", "Without a U, the gap in r²SCAN of a compound with moments on an open d shell can be several times too narrow."]}, "run_times": {"this_property": ["r²SCAN single point, 4 runs (22 atoms, spin-polarised): from 24 s to 41 s (both of those: 20 k-points) on 4 vCPUs (AMD EPYC), summing to 1.9 min.", "r²SCAN single point, 6 runs (22 atoms, 24 k-points, spin-polarised): 8 to 20 s each on 16 vCPUs (AMD EPYC), summing to 75 s.", "UppASD, classical Heisenberg Monte Carlo temperature scan with the model's ground state and spin waves (2 spins and 8 couplings per cell, supercells of some thousands of spins): 21 s on 16 vCPUs (AMD EPYC).", "Together these used 33 vCPU-minutes."]}}